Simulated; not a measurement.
{"formula": "Rh2Ir3S8", "space_group": "C2/m", "property": "orbital make-up of the electronic states", "method": {"name": "r²SCAN, with Löwdin's projections of the states", "program": "our DFT code", "known_error": "In our tests on 61 crystals, our DFT code and VASP agreed within 0.05 eV on a centre and 1 point on a share nine times in ten, but another choice of orbitals often changes a share by 10 to 60% of itself, and typically moves a centre by 0.1 eV, or by 0.3 for an early metal's d and 0.7 for a metal's p."}, "notes": ["Our DFT code projects the states on free atoms' orbitals, made orthogonal by Löwdin's method, and our own script averages over energy, so counts and shares are approximate.", "A shell's centre is the mean energy of the middle 80% of its filled states, over all its element's atoms, and its marks are the means around their 10% and 90% points. Its count includes its share of the bonds, so a formally empty shell has one too.", "Energies are from the Fermi level, and states are counted down to −12 eV, or −17 for S 3p. A shell may have gaps between its marks, so its centre is a mean and needn't be a level. Weight in a distant band can pull a mark far out, and the centre too.", "Densities of states are of both spins, and are converged to about 5%, except beside narrow peaks and in dips. Those at the Fermi level are averaged over about 0.1 eV, so beside a steep edge they take in its tail.", "The rest of the states lies in shells that aren't named, such as most elements' outer s, or in no orbital, as between the atoms. Most metals' empty p shells aren't projected on, so their neighbours' counts and shares take in part of that weight.", "These states are calculated without spin–orbit coupling, which would split Ir 5d."], "values": {"filled_shells": {"Rh 4d": {"electrons_per_atom": 7.9, "centre_eV": -3.2, "lower_mark_eV": -6.2, "upper_mark_eV": -1.2}, "Ir 5d": {"electrons_per_atom": 7.5, "centre_eV": -3.55, "lower_mark_eV": -6.5, "upper_mark_eV": -1.1}, "S 3p": {"electrons_per_atom": 4.3, "centre_eV": -4.59, "lower_mark_eV": -7.1, "upper_mark_eV": -1.2}}, "states_at_the_fermi_level_per_eV_per_atom": 0.47, "mean_states_per_eV_per_atom_in_ranges_from_the_fermi_level": {"−1.5 to 0 eV": 0.55, "−0.3 to 0 eV": 0.41, "0 to 0.3 eV": 0.31, "0 to 1.5 eV": 0.42}, "shares_at_the_fermi_level_percent": {"S 3p": 52, "Ir 5d": 25, "Rh 4d": 17, "the rest": 6}, "states_at_the_fermi_level_per_eV_per_atom_of_its_element": {"Rh 4d": 0.53, "Ir 5d": 0.5, "S 3p": 0.4}}, "structure": {"cell": {"a": 10.433, "b": 6.999, "c": 6.076, "beta": 94.63}, "sites": [["Rh", "4i", 0.2815, 0, 0.951], ["Ir", "2a", 0, 0, 0], ["Ir", "4h", 0, 0.2531, 0.5], ["S", "4i", 0.1175, 0, 0.348], ["S", "4i", 0.3747, 0, 0.6242], ["S", "8j", 0.1254, 0.237, 0.8446]], "relaxed_in": "r²SCAN", "starting_structure": "a calculated one from the Alexandria database"}, "ground_state": {"method": "r²SCAN", "program": "our DFT code", "energy_above_hull_meV_per_atom": 93, "magnetic_order": "none"}, "notes_on_the_results": {"notes": ["Within 1.5 eV of the Fermi level the density of states, per eV and atom and averaged over about 0.1 eV, is highest (0.88) at the lower end of that range. Within 1.5 eV of the Fermi level it is lowest (0.21) at +0.25 eV."]}, "run_times": {"this_property": ["Our DFT code, r²SCAN single point with density of states (13 atoms, 6×6×6 k-mesh, 1,584-point k-mesh for the density of states): 38 s on 16 vCPUs (AMD EPYC)."]}}